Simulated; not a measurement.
{"formula": "Mg3Ir2PtIn3", "space_group": "P-62m", "property": "Mössbauer parameters", "of": {"nucleus": "193Ir"}, "method": {"name": "r²SCAN", "program": "dft", "known_error": "These runs use's own PAW data, which differ from the ground state's."}, "notes": ["Spin–orbit coupling is left out, which can move the gradients at and beside Ir, Pt and In. In our tests it moved some heavy elements' by next to nothing, and Bi's in Bi₂Se₃ by over half."], "structure": {"cell": {"a": 7.597, "c": 3.185}, "sites": [["Mg", "3f", 0.2785, 0, 0], ["Ir", "2c", "1/3", "2/3", 0], ["Pt", "1b", 0, 0, 0.5], ["In", "3g", 0.6173, 0, 0.5]], "relaxed_in": "r²SCAN", "starting_structure": "a calculated one from the Alexandria database"}, "values": {"sites": {"Ir": {"isomer_shift_mm_per_s": -0.68, "quadrupole_splitting_mm_per_s": 1.19, "Vzz_1e21_V_per_m2": 7.71, "asymmetry": 0, "Vzz_axis": "along c"}}}, "ground_state": {"method": "r²SCAN", "program": "dft", "energy_above_hull_meV_per_atom": 82, "magnetic_order": "none"}, "notes_on_the_results": {"notes": ["The parameters are for atoms at rest. Velocities are for the γ ray of 73 keV. The splitting has the sign of eQVzz, for the ground level's tabulated quadrupole moment Q of +751 mb (Stone, IAEA, INDC(NDS)-0833, 2021).", "By Löwdin's projections in the DFT code, Ir's d orbitals hold 8.38 electrons, and dxy + dx²−y² − (dxz + dyz)/2 − dz² is +0.25, with z along the axis of Vzz. These counts move charge from anions to cations, so they compare only between sites with like neighbours, and to about 0.03 electron. A positive imbalance makes Vzz more positive, but uneven p orbitals, which aren't counted, often outweigh it.", "The isomer shift is against Ir metal, from the density at the nucleus by a straight line that is fitted to the measured shifts of 7 sites. So few sites make the known error itself unsure, and five of them are complex ions, which we calculated in salts of our own choice."]}, "run_times": {"this_property": ["r²SCAN single point with electric field gradients (9 atoms, 3,146 k-points): 2.8 min on 4 vCPUs (Intel Xeon).", "r²SCAN single point with electric field gradients on a coarser k-mesh as a check (9 atoms, 1,620 k-points): 70 s on 4 vCPUs (Intel Xeon).", "r²SCAN single point (9 atoms, 784 k-points): 33 s on 4 vCPUs (AMD EPYC).", "Together these used 18 vCPU-minutes."]}}